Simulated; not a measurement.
{"property": "capture of carriers at a defect's level", "host": "wurtzite AlN", "formula": "AlN", "space_group": "P6_3mc", "defect": "Be on a site of Al next to Ca on a site of Al", "symbol": "Be_Al–Ca_Al", "level": "(+1/0)", "method": "Every value is calculated by DFT, and not measured, in our plane-wave PAW DFT code. Each is under its method's name: the screened hybrid HSE06; DD-r²SCAN, which is r²SCAN with a share of 1/ε∞ = 0.236 of unscreened exact exchange; the middle-range hybrid HISS; or plain r²SCAN, whose gap is too narrow. The cell has 160 sites, on r²SCAN's lattice, with one mean-value k-point and smooth cutoffs centred on 480 eV (HSE06 and HISS) and 510 eV (DD-r²SCAN and r²SCAN). Each charge's start came from a search of many sites, shapes and spins in r²SCAN and HSE06, on an earlier build. HSE06 relaxed those starts. To find two states that a downhill path joins, one charge's structure is then given the other charge and relaxed. Each method relaxed both states at those spins, and followed each along the line through the minima, with closed shells kept unpolarised. Lower electronic states were searched for at both minima's structures, and not at the other points. The points take a looser SCF tolerance than the default, which moved a test's energy by under 0.2 meV. Where the carrier leaves its orbital on the defect, the difference of the two curves is extended as a straight line. Levels have Kumagai and Oba's correction (Phys. Rev. B 89, 195205), and count from that method's own band edges. The ions beyond the cell are added, as a second vibration that a point charge displaces, to the relaxation energies, Huang–Rhys factors, light, barriers and cross-sections. Cross-sections follow Alkauskas, Yan and Van de Walle (Phys. Rev. B 90, 075202), on each method's anharmonic curves. All take HSE06's electron–phonon coupling with the bands within 26 meV of the edge, uncorrected for the cell's charge, and a point charge's Sommerfeld factor at HSE06's harmonic mean mass. That analysis is by our own code. There is no spin–orbit coupling, dispersion term, vibrational entropy or narrowing of the gap by vibrations.", "lab_check": {"result": "This kind missed most of the marks that were set before it was compared with measurements. Only its levels passed. The figures are HSE06's, mostly for Si, Ge and GaN, and no gate oxide or silicon nitride was checked.", "levels": "Passed in HSE06 and DD-r²SCAN, and missed in the other two. 55 of 57 were found, and missed by 0.13 eV on average (10% of the gap), and by up to 0.67. DD-r²SCAN's missed by 0.13, HISS's by 0.18 and r²SCAN's by 0.28. Differences within a host missed by 0.14 eV, which is 90% of their mean size, though those over 0.2 eV had the right sign in 93% of pairs. The only three in oxides (Ga₂O₃ and ZnO) were all about 0.4 eV too shallow (34 to 71% of their depth). HSE06's gaps of GaN and AlN are 8% too narrow, and the other hybrids' 5 to 16% too wide. Oxides' gaps may be further off.", "relaxation_energies": "Missed. 20 were too large by 0.17 eV on average (53% of the measured mean), as an offset and not a factor, and the other hybrids' were larger still. In GaN about 0.07 eV of that comes from how the measured ones are defined. Changes within a host were good to 28%, and those over 0.1 eV had the right sign in 96% of pairs. Ten phonon energies were 37% too low, largely as they leave out the ions beyond the cell.", "light": "Missed. All 16 energies were too low, by 0.45 eV on average (17%; DD-r²SCAN's missed by 12% and HISS's by 11%) and by up to 1.3 in ZnO, though changes over 0.2 eV within a host all had the right sign. Ten widths in GaN were within 11% on average, but their order was unreliable.", "cross_sections": "Missed badly. 30 of 44 got a value. The 16 that release under three times their relaxation energy were off by a median factor of 10, and by up to 10⁵. The other 14 were off by a median factor of about 6,000, and by up to 10¹⁰ or more, nearly all too low, as were all 7 at attractive centres.", "barriers": "Missed. The cross-sections' own had a value for only 11, which missed by 0.02 eV on average, or as much as their size. Of the 16 classical barriers on the curves, 8 were under 0.1 eV, and the rest were 0.12 to 2.3 eV. So a high barrier or a small cross-section here doesn't show that the real capture is slow."}, "known_error": "A random sample, of 69 levels of 25 defects, was repeated in HSE06 in a cell about twice as large, at one k-point. In gaps over 2 eV the levels moved by 0.3% of the gap on average, the relaxation energies by 1.5% of their mean and the barriers by 5% of theirs. In narrower gaps those were 1.3%, 7% and 27%, the last mostly in a few cases. Cross-sections typically moved under twofold, but at worst by over 10⁵ (in Ge). By the later, fuller set of those repeats, about one in nine distances between the minima, and one in seven Huang–Rhys factors, moved by 10% or more. Searching 26 crossings in all coordinates changed their barriers by about 20% of their mean, and lowered 5 by over 0.1 eV. In a small cell, VASP's HSE06 repeated 172 sums of the two relaxation energies to 0.3% of their mean in the wider gaps, and to 0.5% in the narrower. In one more it ended in another electronic state, and was 55% higher. A barrier that rests on an extended curve is rough. Searching 61 defects again, with three times the random moves, found a lower state at 7 of their 183 stable charges (4%).", "definitions": "Q is the mass-weighted distance along the straight line from the higher charge's minimum (x = 0) to the lower's (x = 1). A charge's relaxation energy is its energy at the other's structure above its own minimum. Its phonon energy is from the cell's curvature along Q about that minimum, and its Huang–Rhys factor counts the phonons in its relaxation. A barrier on the curves is the least classical energy at which the two states meet, with the carrier at its band's edge. Tunnelling or a crossing off the line can make a real activation energy far lower, and a repulsive centre's field adds to it. Marcus's is (released − λ)²/4λ, for the mean relaxation energy λ, where the two are within twofold. A capture is inverted if it releases more than the final charge's relaxation energy. Light's energies are vertical ones, between the level and that band's edge. They're given where they lie in the gap and both charges keep the carrier on the defect, and don't show that it glows. A width is at half height, for a Gaussian. It takes one vibration along the line for all those in the cell, and so is narrower than they would give wherever soft and stiff ones both take part. A cross-section is for direct capture by many phonons alone, into one final structure, and is the coefficient over √(3kT/m), with the density-of-states mass. It leaves out capture through excited or hydrogen-like states, other vibrations, Auger capture and light, so a real one can be far larger. The carrier is taken to be in its band, though many oxides trap holes by themselves. A host's atom between the sites, with an empty site beside it, has sometimes just swung aside by about 1 Å, with its bonds whole. A small v is a vacancy.", "notes_with_values_in_HSE06_unless_they_name_another_method": ["Some of these results are doubtful; see the notes after them."], "band_gap_eV": {"HSE06": 5.59, "DD-r²SCAN": 6.65, "HISS": 6.62, "r²SCAN": 4.91}, "level_above_valence_band_eV": {"HSE06": 0.51, "DD-r²SCAN": 1.04, "HISS": 0.94, "r²SCAN": 0.08}, "distance_between_the_minima_u½Å": {"HSE06": 1.09, "DD-r²SCAN": 1.12, "HISS": 1.15, "r²SCAN": 0.95}, "longest_move_of_an_atom_Å": {"HSE06": 0.1, "DD-r²SCAN": 0.1, "HISS": 0.11, "r²SCAN": 0.09}, "part_of_each_relaxation_energy_from_ions_beyond_the_cell_eV": 0.2, "states": [{"charge": 1, "net_spin_μB": 1, "structure_in_HSE06": "One Be lies on a 4-fold site of Al, with 4 N at 1.72 to 1.74 Å. One Ca lies 0.38 Å from a 4-fold site of Al, with 5 N at 2.19 to 2.82 Å. Those two atoms are 2.88 Å apart. Of the host's other atoms, these have drawn together: N–N from 3.11 to 1.61 Å. Of the host's other atoms, these have drawn apart: N–Al from 1.89 to 2.73 Å.", "relaxation_is_a_rough_one_from_an_extended_curve_in": "r²SCAN", "relaxation_energy_eV": {"HSE06": 0.65, "DD-r²SCAN": 0.78, "HISS": 0.85, "r²SCAN": 0.42}, "phonon_energy_meV": {"HSE06": 60, "DD-r²SCAN": 63, "HISS": 64, "r²SCAN": 53}, "Huang_Rhys_factor": {"HSE06": 9.3, "DD-r²SCAN": 11.0, "HISS": 12.0, "r²SCAN": 5.9}}, {"charge": 0, "net_spin_μB": 0, "structure_in_HSE06": "One Be lies on a 4-fold site of Al, with 4 N at 1.72 to 1.75 Å. One Ca lies 0.34 Å from a 4-fold site of Al, with 5 N at 2.20 to 2.84 Å. Those two atoms are 2.90 Å apart. Of the host's other atoms, these have drawn together: N–N from 3.11 to 1.62 Å. Of the host's other atoms, these have drawn apart: N–Al from 1.89 to 2.71 Å.", "relaxation_energy_eV": {"HSE06": 0.79, "DD-r²SCAN": 0.86, "HISS": 0.91, "r²SCAN": 0.64}, "phonon_energy_meV": {"HSE06": 66, "DD-r²SCAN": 68, "HISS": 69, "r²SCAN": 65}, "Huang_Rhys_factor": {"HSE06": 11.0, "DD-r²SCAN": 12.0, "HISS": 12.0, "r²SCAN": 8.6}}], "electron_capture": {"reaction": "Be_Al–Ca_Al(+1) + e⁻ → Be_Al–Ca_Al(0)", "centre": "attractive", "energy_released_eV": {"HSE06": 5.08, "DD-r²SCAN": 5.61, "HISS": 5.67, "r²SCAN": 4.82}, "barrier_on_the_curves_eV": {"HSE06": "over 2.5", "DD-r²SCAN": "over 2.5", "HISS": "over 2.5", "r²SCAN": "over 2.5"}, "Marcus's_barrier_eV": {"HSE06": "over 2.5", "DD-r²SCAN": "over 2.5", "HISS": "over 2.5", "r²SCAN": "over 2.5"}, "emitted_light_eV": {"HSE06": 4.29, "DD-r²SCAN": 4.75, "HISS": 4.76, "r²SCAN": 4.18}, "its_width_at_0_K_eV": {"HSE06": 0.59, "DD-r²SCAN": 0.61, "HISS": 0.62, "r²SCAN": 0.56}, "absorbed_light_that_frees_the_carrier_eV": {"DD-r²SCAN": 6.39, "HISS": 6.53}, "doubts_on_the_cross_section": "In HSE06 the capture releases over three times its relaxation energy, where one vibration gives far too little, and other routes usually take over. An attractive centre often captures much faster through its hydrogen-like states.", "direct_multiphonon_cross_section_at_300_K_cm²": {"HSE06": "under 1e-24", "DD-r²SCAN": "under 1e-24", "HISS": "under 1e-24", "r²SCAN": "under 1e-24"}, "in_HSE06": {"coupling_eV_per_u½Å": 0.031, "coupling_taken_at": "Be_Al–Ca_Al(+1)", "Sommerfeld_factor_at_300_K": 11.0}}, "hole_capture": {"reaction": "Be_Al–Ca_Al(0) + h⁺ → Be_Al–Ca_Al(+1)", "centre": "neutral", "energy_released_eV": {"HSE06": 0.51, "DD-r²SCAN": 1.04, "HISS": 0.94, "r²SCAN": 0.08}, "barrier_rests_on_an_extended_curve_in": "HSE06, DD-r²SCAN and HISS", "barrier_on_the_curves_eV": {"HSE06": 0.01, "DD-r²SCAN": 0.03, "HISS": 0.0, "r²SCAN": 0.09}, "Marcus's_barrier_eV": {"HSE06": 0.02, "DD-r²SCAN": 0.01, "HISS": 0.0, "r²SCAN": 0.09}, "emitted_light_eV": {"DD-r²SCAN": 0.26, "HISS": 0.09}, "absorbed_light_that_frees_the_carrier_eV": {"HSE06": 1.3, "DD-r²SCAN": 1.9, "HISS": 1.86, "r²SCAN": 0.73}, "doubts_on_the_cross_section": "A value over 2.7e-14 cm² passes what s-wave scattering allows at 300 K, so it only shows that the capture is very fast.", "direct_multiphonon_cross_section_at_300_K_cm²": {"HSE06": 3.3e-14, "DD-r²SCAN": 3.3e-14, "HISS": 4.7e-14, "r²SCAN": 3.7e-15}, "its_range_among_the_hybrids_in_decades": 0.2, "in_HSE06": {"coupling_eV_per_u½Å": 0.12, "coupling_taken_at": "Be_Al–Ca_Al(+1)", "Sommerfeld_factor_at_300_K": 1.0, "coefficient_at_300_K_cm³_per_s": 3.1e-07, "cross_section_cm²": {"150 K": 5e-14, "450 K": 2.5e-14}, "its_activation_energy_near_300_K_eV": -0.02}}, "agreement_between_methods": {"the_level_lies": {"in the gap's lower half": "HSE06, DD-r²SCAN, HISS and r²SCAN"}, "the_lower_barrier_on_the_curves_is": {"the hole's": "HSE06, DD-r²SCAN, HISS and r²SCAN"}, "the_electron's_capture_is": {"inverted": "HSE06, DD-r²SCAN, HISS and r²SCAN"}, "the_hole's_capture_is": {"not inverted": "HSE06 and r²SCAN", "inverted": "DD-r²SCAN and HISS"}, "range_of_λ_among_the_hybrids_as_percent_of_its_mean": 20}, "atoms_in_HSE06": {"orbital_that_takes_the_carrier": "By Löwdin's projections at x = 0.5 and one k-point, which can make like atoms differ, it has 61% on N7 (mostly p), 6% on N9 (mostly p), 6% on N10 (mostly p) and 6% on N11 (mostly p), and 6% on the half of the atoms that is furthest from the defect.", "bonds_and_near_distances_that_change_most_Å_from_+1_to_0": ["N7–Ca1 2.363 → 2.255", "Al1–N7 1.927 → 1.845", "Al2–N7 1.918 → 1.846", "Al3–N7 1.912 → 1.841", "N8–Al1 1.879 → 1.915", "Ca1–N2 2.365 → 2.400"], "columns": "atom | place at x = 0, in Å from the defect's middle | move to x = 1, in Å | moments at x = 0 and 1, in μB | Bader charges likewise", "nearest_atoms": ["Be1 | 1.43 0.16 0.14 | -0.01 0.00 0.02 | 0.00 0.00 | 1.70 1.70", "Ca1 | -1.43 -0.16 -0.14 | -0.03 0.01 0.01 | 0.06 0.00 | 1.47 1.46", "N1 | 1.34 1.73 -0.56 | 0.00 0.00 0.00 | 0.00 0.00 | -2.48 -2.48", "N2 | 0.65 -1.12 -0.73 | 0.00 0.00 0.00 | 0.00 0.00 | -1.64 -1.63", "N3 | 1.35 0.00 1.87 | 0.00 0.00 0.01 | 0.00 0.00 | -2.48 -2.48", "N4 | 2.26 -1.10 -0.71 | 0.01 0.00 0.00 | 0.00 0.00 | -1.67 -1.68", "N5 | -1.74 1.95 -0.62 | 0.00 0.02 -0.02 | 0.01 0.00 | -2.37 -2.39", "N6 | -3.44 -1.01 -0.62 | -0.03 -0.01 -0.03 | 0.01 0.00 | -2.39 -2.40", "N7 | -1.74 -0.04 2.20 | 0.01 -0.01 -0.09 | 0.63 0.00 | -1.83 -2.40", "Al1 | -0.09 -0.96 2.55 | -0.08 0.05 0.00 | 0.02 0.00 | 2.47 2.48", "Al2 | -1.75 1.85 2.52 | 0.00 -0.10 -0.01 | 0.02 0.00 | 2.48 2.48", "Al3 | -3.38 -0.97 2.51 | 0.09 0.04 -0.01 | 0.02 0.00 | 2.48 2.48", "N8 | -0.18 -2.71 1.88 | 0.00 0.00 0.01 | 0.00 0.00 | -2.48 -2.48", "N9 | -0.19 -0.94 4.42 | 0.02 -0.01 0.02 | 0.05 0.00 | -2.44 -2.49", "N10 | -1.75 1.77 4.41 | 0.00 0.02 0.01 | 0.05 0.00 | -2.44 -2.48", "N11 | -3.31 -0.94 4.40 | -0.01 -0.01 0.01 | 0.05 0.00 | -2.44 -2.48"]}, "curves_in_HSE06": {"columns": "x | Q in u½Å | the cell's energy in eV above its own minimum, of Be_Al–Ca_Al(+1) | of Be_Al–Ca_Al(0). Brackets mark a point that the curve leaves out, as one charge's electrons are changing their state there or before it, and a dash one that wasn't obtained.", "points": ["-2.28 | -2.49 | 2.590 | 5.718", "-1.66 | -1.81 | 1.393 | 3.878", "-1.08 | -1.18 | 0.597 | 2.441", "-0.53 | -0.57 | 0.142 | 1.347", "0.00 | 0.00 | 0.000 | 0.593", "0.25 | 0.27 | 0.032 | 0.337", "0.50 | 0.55 | 0.126 | 0.151", "0.75 | 0.82 | 0.275 | 0.038", "1.00 | 1.09 | (0.451) | 0.000", "1.48 | 1.61 | (0.682) | 0.145", "1.97 | 2.15 | – | 0.607", "2.47 | 2.70 | – | 1.406", "2.99 | 3.26 | – | 2.606"]}, "host_crystal": {"primitive_cell_Å": ["3.1071 0.0000 0.0000", "-1.5536 2.6908 0.0000", "0.0000 0.0000 4.9789"], "supercell_matrix": [[-4, 0, 0], [1, -2, 2], [2, 5, 0]], "nearest_image_Å": 12.4, "means_over_directions_in_r²SCAN": {"optical_permittivity": 4.24, "static_permittivity": 8.23, "mean_longitudinal_optical_phonon_meV": 113}, "masses_of_one_band_and_valley_in_HSE06": {"electron": {"density_of_states": 0.3, "harmonic_mean": 0.3}, "hole": {"density_of_states": 1.6, "harmonic_mean": 0.64}}}, "notes_on_the_results": {"notes_with_values_in_HSE06_unless_they_name_another_method": ["This Be_Al–Ca_Al(+1) lies 0.15 eV above the lowest that was found at that charge, and so is metastable. The level between the two charges' lowest states is at 0.66 eV from the valence band's edge.", "The search for starts, in HSE06 or r²SCAN, met a state a little under its own lowest Be_Al–Ca_Al(+1), at this charge or another, in which the host had rearranged further or another defect had formed. That state wasn't taken as a start.", "In r²SCAN the search's lowest Be_Al–Ca_Al(0) had a net spin of 2 μB, but that method's values here are at HSE06's spin.", "In HSE06 the carrier changes its orbital on the defect between the minima. The curves keep to one orbital, so barriers beyond that change are less sure."]}, "run_times": ["HSE06 relaxation and search for lower electronic states in our DFT code, 4 runs (160 atoms): 20 to 35 s each on one H100.", "HSE06 in our DFT code: both charges' relaxations, the points of both curves, and the searches for lower electronic states (160 atoms): 107 s on one H100.", "HSE06 relaxation of the perfect supercell, and band edges in the primitive cell, in our DFT code (160 atoms): 16 s on one H200.", "HSE06 electron–phonon couplings with the band edges in our DFT code (160 atoms): 115 s on one H100.", "DD-r²SCAN in our DFT code: both charges' relaxations, the points of both curves, and the searches for lower electronic states (160 atoms): 129 s on one H100.", "DD-r²SCAN relaxation of the perfect supercell, and band edges in the primitive cell, in our DFT code (160 atoms): 17 s on one H200.", "HISS in our DFT code: both charges' relaxations, the points of both curves, and the searches for lower electronic states (160 atoms): 155 s on one H100.", "HISS relaxation of the perfect supercell, and band edges in the primitive cell, in our DFT code (160 atoms): 34 s on one H200.", "r²SCAN in our DFT code: both charges' relaxations, the points of both curves, and the searches for lower electronic states (160 atoms): 799 s on 32 vCPUs (Intel Xeon Platinum 8488C).", "r²SCAN relaxation of the perfect supercell, and band edges in the primitive cell, in our DFT code (160 atoms): 12 s on one H200."]}